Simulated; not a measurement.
{"formula": "Rb2PtCl6", "space_group": "Fm-3m", "property": "effective masses", "method": {"name": "r²SCAN+rVV10 without spin–orbit coupling or phonons, as the bare bands' conductivity masses, averaged over each edge's carriers at 300 K", "program": "The DFT code and BoltzTraP2 26.3.1", "known_error": "We have no test on the edges of a gap that may lie between d levels, whose masses depend strongly on the functional."}, "notes": ["The distance to the next band is the least at one k-point, among the states within 0.1 eV of the edge.", "Spin–orbit coupling on its heavy atoms can change the masses markedly.", "Spin–orbit coupling splits a degenerate valence top, and in our tests on nine cubic crystals made the holes' density-of-states mass 1.8 times lighter.", "The remaining notes are on the crystal's structure and ground state.", "In our tests on compounds of Rh, Ir, Pd, Pt or Au with oxygen or a halogen, the gap in r²SCAN+rVV10 was typically 30 to 50% narrower than HSE06's, which may itself be too wide.", "With spin–orbit coupling a gap in r²SCAN+rVV10 is usually too narrow, so it needn't be nearer the real one than the gap without."], "values": {"electron_mass_mₑ": 0.72, "electron_density_of_states_mass_mₑ": 1.4, "effective_density_of_conduction_states_at_300_K_per_cm3": 4.3e+19, "conduction_bottom_at": "X", "distance_to_the_next_conduction_band_eV": 0.83, "hole_mass_mₑ": 2.9, "hole_density_of_states_mass_mₑ": 13, "effective_density_of_valence_states_at_300_K_per_cm3": 1.1e+21, "valence_top_at": "X", "distance_to_the_next_valence_band_eV": 0.0}, "structure": {"cell": {"a": 9.824}, "sites": [["Rb", "8c", 0.25, 0.25, 0.25], ["Pt", "4a", 0, 0, 0], ["Cl", "24e", 0.2374, 0, 0]], "relaxed_in": "r²SCAN+rVV10", "starting_structure": "a measured one from the Crystallography Open Database"}, "ground_state": {"method": "r²SCAN+rVV10", "program": "dft", "energy_above_hull_meV_per_atom": 0, "magnetic_order": "none"}, "notes_on_the_results": {"notes": ["Two bands meet at the valence top."]}, "run_times": {"this_property": ["r²SCAN+rVV10 single point with band energies, 3 runs (9 atoms, 4×4×4 k-mesh): from 6 s (bands at 1 k-point) to 8 s (bands at 16 k-points) on 4 vCPUs (AMD EPYC), summing to 21 s.", "r²SCAN+rVV10 single point with band energies, 4 runs (9 atoms, 4×4×4 k-mesh): from 6 s (bands at 80 k-points) to 15 s (bands at 320 k-points) on 16 vCPUs (AMD EPYC), summing to 42 s.", "BoltzTraP2, band interpolation and Boltzmann transport (9 atoms, 7 bands, 267 irreducible k-points): 12 s on 4 vCPUs (AMD EPYC).", "Together these used 13 vCPU-minutes."]}}